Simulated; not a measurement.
{"formula": "C7H7BrSe", "space_group": "Pna2_1", "property": "band gap", "method": {"name": "HSE06, without phonons or spin–orbit coupling, but for the values that name the coupling", "program": "dft", "known_error": ""}, "notes": ["Coordinates of k are in the reciprocal axes of the conventional cell."], "values": {"band_gap_eV": 3.95, "gap_type": "direct", "valence_top_at": "Γ", "conduction_bottom_at": "Γ", "least_direct_gap_eV": 3.95, "band_gap_with_spin_orbit_eV": 3.95}, "structure": {"cell": {"a": 5.754, "b": 6.952, "c": 18.638}, "sites": [["C", "4a", 0.0321, 0.063, 0], ["C", "4a", 0.0634, 0.9159, 0.432], ["C", "4a", 0.057, 0.0218, 0.8712], ["C", "4a", 0.1281, 0.4155, 0.447], ["C", "4a", 0.1518, 0.9593, 0.7184], ["C", "4a", 0.2247, 0.4372, 0.379], ["C", "4a", 0.25, 0.9792, 0.0066], ["H", "4a", 0.041, 0.6506, 0.953], ["H", "4a", 0.0625, 0.8865, 0.5466], ["H", "4a", 0.0909, 0.9875, 0.6642], ["H", "4a", 0.1269, 0.3861, 0.3332], ["H", "4a", 0.1764, 0.8055, 0.7267], ["H", "4a", 0.1887, 0.5393, 0.2285], ["H", "4a", 0.2326, 0.849, 0.4266], ["Se", "4a", 0.0909, 0.9412, 0.2807], ["Br", "4a", 0.1094, 0.4545, 0.5986]], "relaxed_in": "r²SCAN+rVV10", "starting_structure": "a measured one from the Crystallography Open Database"}, "ground_state": {"method": "r²SCAN+rVV10", "program": "dft", "energy_above_hull_meV_per_atom": 165, "band_gap_eV": 3.21, "magnetic_order": "none"}, "notes_on_the_results": {"notes": ["The valence bands are as high at a point near k = (0.17, 0, 0), to within 0.01 eV.", "Spin–orbit coupling doesn't change the gap in r²SCAN on this structure, and so is taken not to change HSE06's."]}, "run_times": {"this_property": ["HSE06 single point with band energies (64 atoms, 8 k-points, bands at 6 k-points): 22 s on 32 vCPUs (AMD EPYC).", "r²SCAN single point (64 atoms, 12 k-points): 60 s on 4 vCPUs (Intel Xeon).", "r²SCAN single point (64 atoms, 48 k-points): 16 s on 16 vCPUs (AMD EPYC).", "r²SCAN single point with band energies, 2 runs (64 atoms, 12 k-points): 19 s (bands at 12 k-points) and 69 s (bands at 33 k-points) on 16 vCPUs (Intel Xeon).", "r²SCAN+SOC single point with band energies (64 atoms, 12 k-points, with a search for the band edges over many further k-points): 6.4 min on 16 vCPUs (Intel Xeon).", "Together these used 2.4 vCPU-hours.", "Of these, the runs added for a study of the band edges with spin–orbit coupling (methods run: r²SCAN, r²SCAN+SOC) used 2.2 vCPU-hours.", "A calculation may also rest on runs that weren't added for it."]}}